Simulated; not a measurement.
{"formula": "Fe13O15", "space_group": "P-1", "property": "band gap", "method": {"name": "HSE06, without phonons or spin–orbit coupling", "program": "dft", "known_error": "In our tests on 44 magnetic insulators of 3d metals, HSE06 missed the measured gap, mostly an edge of absorption, by 0.7 eV on average, and was usually too wide."}, "notes": ["Those differ slightly, which adds to the error of any difference between the runs, and can by itself fail a check.", "Whether the gap is direct is judged in the zone of the magnetic cell, which is twice as large as the crystal's primitive cell and folds its bands.", "The remaining notes are on the crystal's structure and ground state.", "r²SCAN+U can choose the wrong magnetic order, or give one to a crystal that really has none."], "caution": "The crystal's structure or ground state is in some doubt; see the notes after the results.", "structure": {"cell": {"a": 5.225, "b": 6.834, "c": 9.097, "alpha": 72.24, "beta": 72.92, "gamma": 82.66}, "sites": [["Fe", "1a", 0, 0, 0], ["Fe", "2i", 0.1073, 0.771, 0.4734], ["Fe", "2i", 0.2107, 0.2015, 0.2039], ["Fe", "2i", 0.2467, 0.6042, 0.9423], ["Fe", "2i", 0.3257, 0.012, 0.6663], ["Fe", "2i", 0.4085, 0.4069, 0.3966], ["Fe", "2i", 0.4651, 0.7867, 0.1414], ["O", "1g", 0, 0.5, 0.5], ["O", "2i", 0.0979, 0.909, 0.2399], ["O", "2i", 0.1361, 0.2811, 0.9864], ["O", "2i", 0.1789, 0.7352, 0.691], ["O", "2i", 0.252, 0.103, 0.4307], ["O", "2i", 0.3739, 0.4729, 0.1688], ["O", "2i", 0.4066, 0.9023, 0.8983], ["O", "2i", 0.4983, 0.2875, 0.6132]], "relaxed_in": "r²SCAN+U (U = 2.5 eV on Fe)", "starting_structure": "a calculated one from the Materials Project"}, "values": {"band_gap_eV": 1.93, "gap_type": "indirect", "least_direct_gap_eV": 1.99, "sizes_of_the_largest_moments_within_atomic_spheres_μB": {"Fe": 4, "O": 0.15}}, "ground_state": {"method": "r²SCAN+U", "program": "dft", "energy_above_hull_meV_per_atom": 51, "band_gap_eV": 1.49, "magnetic_order": "antiferromagnetic"}, "notes_on_the_results": {"notes": ["The remaining notes are on the crystal's structure and ground state.", "The lowest calculated mixture of competing phases rests on the fitted energy of Fe, with which that metal's compounds are usually off by 0.1 eV for each of its atoms, and seldom by over 0.3. Alloys and other metal-rich compounds of Fe are left out in r²SCAN+U, and one of them might lower the mixture."]}, "run_times": {"this_property": ["HSE06 single point with band energies (56 atoms, 12 k-points, bands at 10 k-points, spin-polarised): 3.8 min on 32 vCPUs (AMD EPYC).", "PBEsol+U single point, 2 runs (56 atoms, 9 k-points, spin-polarised): 15 to 19 s each on 16 vCPUs (AMD EPYC).", "PBEsol+U search for the lowest filling of the orbitals (56 atoms, 9 k-points, spin-polarised, light settings): 2.8 min on 16 vCPUs (AMD EPYC).", "HSE06 single point with band energies (56 atoms, 12 k-points, bands at 10 k-points, spin-polarised): 39 min on 32 vCPUs (AMD EPYC).", "Together these used 23 vCPU-hours."]}}